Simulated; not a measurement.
{"formula": "K2CN2", "space_group": "C2/m", "property": "refractive index and optical absorption", "method": {"name": "r²SCAN by independent particles, moved to HSE06's gap, without excitons, local fields, phonons or spin–orbit coupling", "program": "dft", "known_error": "In our tests on 54 crystals with direct gaps over 1.2 eV, it missed the refractive index measured below the gap by 3% on average, while Abbe numbers were about a quarter too high, and absorption near the edge was often only half the measured."}, "notes": ["Local fields, which are strong in a molecule or a molecular ion, would lower the index most along its bonds, and can halve the birefringence.", "The remaining notes are on the crystal's structure and ground state.", "The gap in r²SCAN is typically 20 to 30% too narrow, by our tests."], "caution": "The crystal's structure or ground state is in some doubt; see the notes after the results.", "structure": {"cell": {"a": 5.784, "b": 5.686, "c": 5.74, "beta": 108.41}, "sites": [["K", "4i", 0.3239, 0, 0.7127], ["C", "2a", 0, 0, 0], ["N", "4i", 0.1606, 0, 0.2021]], "relaxed_in": "r²SCAN", "starting_structure": "a calculated one from the Materials Project"}, "values": {"refractive_index_at_long_wavelengths": 1.7, "electronic_permittivity": 2.88, "refractive_index_at_589_nm": 1.73, "refractive_index_at_589_nm_by_polarisation": {"along b": 1.55, "at 26° from a": 1.57, "at 44° from c": 2.02}, "birefringence_at_long_wavelengths": 0.432, "birefringence_at_589_nm": 0.474, "abbe_number": 31, "onset_of_direct_absorption_at_1_per_μm_eV": 5.12, "onset_above_band_gap_eV": 0.51, "onset_of_direct_absorption_at_10_per_μm_eV": 5.77, "direct_absorption_at_589_nm_per_μm": 0, "efficiency_of_an_ideal_solar_cell_0.5_μm_thick_by_direct_absorption_percent": 0.0}, "ground_state": {"method": "r²SCAN", "program": "dft", "energy_above_hull_meV_per_atom": 0, "magnetic_order": "none"}, "notes_on_the_results": {"notes": ["Every transition is moved up by 0.75 eV, which makes the least direct gap 4.61 eV, as in HSE06. That is also its band gap.", "The transition across r²SCAN's least direct gap, at Γ, is forbidden or nearly so: its Kane energy 2|p|²/m is under 0.01 eV. The first transition at that point whose mean Kane energy is 1 eV or more lies 1.42 eV higher.", "Direct absorption that is under 1 per μm, but can still matter in a thick piece, begins at the least direct gap of 4.61 eV.", "Some polarisation reaches 1 per μm at 5.01 eV, and at 5.37 eV all of them do, a spread of 0.35 eV. The first polarisation lies at 46° from a and the last at 34° from c, 83° apart.", "Up to 12 eV, the mean ε₂, smoothed, has peaks of 4.5 at 6.2 eV, 3.4 at 7.0 eV and 2.3 at 11.5 eV.", "The onsets share the error of HSE06's gap. In our tests on crystals other than halides to which it gave 4 to 6 eV, HSE06 missed 14 measured band gaps by 0.4 eV on average, nearly always too narrow, and 28 edges of absorption by as much, either way.", "The remaining notes are on the crystal's structure and ground state.", "Learned potentials relaxed some other structures of this formula and put them higher, and DFT didn't calculate them, so one may still be lower."]}, "run_times": {"this_property": ["HSE06 single point with band energies (5 atoms, 75 k-points, bands at 5 k-points): 8 s on 16 vCPUs (AMD EPYC).", "r²SCAN single point with independent-particle optics, 2 runs (5 atoms, 192 k-points): 5 s (1 k-point for the optics, 11 empty bands) and 70 s (19 empty bands) on 4 vCPUs (AMD EPYC).", "Together these used 7.1 vCPU-minutes."]}}